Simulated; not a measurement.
{"formula": "Cu2InSnSe4", "space_group": "I-42m", "property": "Mössbauer parameters", "of": {"nucleus": "119Sn"}, "method": {"name": "r²SCAN+rVV10", "program": "dft", "known_error": "In our tests its isomer shifts missed 27 measured ones by 0.12 mm/s on average, and its splittings were typically a quarter off, and too large for tin(II)."}, "notes": ["The parameters are for atoms at rest. Velocities are for the γ ray of 23.87 keV. The splitting has the sign of eQVzz, for the excited level's tabulated quadrupole moment Q of −132 mb (Stone, IAEA, INDC(NDS)-0833, 2021).", "The isomer shift is against CaSnO₃ or SnO₂, from the density at the nucleus by a straight line that is fitted to the measured shifts of 27 sites. How well it ranks similar crystals hasn't been tested.", "Spin–orbit coupling is left out, which can move the gradients at and beside In and Sn. In our tests it moved some heavy elements' by next to nothing, and Bi's in Bi₂Se₃ by over half."], "values": {"sites": {"Sn": {"isomer_shift_mm_per_s": 3.04, "quadrupole_splitting_mm_per_s": -0.07, "Vzz_1e21_V_per_m2": 0.82, "asymmetry": 0, "Vzz_axis": "along c"}}}, "structure": {"cell": {"a": 5.926, "c": 11.44}, "sites": [["Cu", "4d", 0, 0.5, 0.25], ["In", "2a", 0, 0, 0], ["Sn", "2b", 0, 0, 0.5], ["Se", "8i", 0.241, 0.241, 0.1445]], "relaxed_in": "r²SCAN+rVV10", "starting_structure": "a calculated one from the Alexandria database"}, "ground_state": {"method": "r²SCAN+rVV10", "program": "dft", "energy_above_hull_meV_per_atom": 85, "magnetic_order": "none"}, "notes_on_the_results": {"notes": ["By Löwdin's projections, Sn's valence shell holds 1.68 s and 1.83 p electrons, of which the p orbital along the axis of Vzz holds 0.60 electrons, and the two across it 0.62 each on average. These counts move charge from anions to cations, so they compare only between sites with like neighbours, and to about 0.03 electron. In our tests an imbalance of under 0.2 electron followed the gradient poorly. In a few test crystals an s electron was worth about +3.6 mm/s of shift, and a p electron −0.4."]}, "run_times": {"this_property": ["r²SCAN+rVV10 single point with electric field gradients, 2 runs (8 atoms): 17 s (972 k-points) and 25 s (2,025 k-points) on 16 vCPUs (AMD EPYC).", "r²SCAN+rVV10 single point (8 atoms, 432 k-points): 35 s on 4 vCPUs (AMD EPYC).", "Together these used 14 vCPU-minutes."]}}